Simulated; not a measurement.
{"material": "amorphous SiO₂/largely crystalline HfO₂ with an oxide layer of 50% Po and 50% Y, at 3.6×10¹⁴ cations/cm²", "family": "thinner and thicker dipole layers between amorphous silica and largely crystalline hafnia", "design": {"dopant": "Y", "codopant": "Po", "share": 50, "cations": 4}, "added_cations_1e14_per_cm2": {"Po": 1.81, "Y": 1.81}, "method": "Learned potentials made this structure. NEP89 quenched the two films, and PET-MAD relaxed them, and then, with every mass set to 25 u, melted the middle of the stack at 5000 K, held it at 3200 K for 4.5 ps, cooled it to 1400 K in 9 ps and then to 100 K, and relaxed it. r²SCAN at 500 eV (PAW, Γ point, dipole correction) then relaxed it for up to 12 steps, towards 0.12 eV/Å. Atoms tagged 0 stayed where the potentials put them, and those tagged 2 moved as one body. The undoped stacks' and crystalline oxides' values were calculated beforehand in the DFT code, with the same PAW files. A threshold shift is the vacuum step of a blank, which is the same stack with a layer of HfO₂, less this stack's. The blank's layer has as many cations as this one. What HSE06 adds to the blank is taken from a blank with eight. No cell was tested for whether bonds still join the silica to the hafnia.", "check_against_measurements": "At this dose the method failed its check. With La, Al and Y, mean shifts from the blank were 0.165 V off, where predicting no shift gives 0.166, though the three came out in the measured order. From the stack with no layer, which wasn't the check's zero, they were 0.05 V off. The measured values were interpolated or scaled from other doses, and the other elements and quantities are unchecked at this one. No measured shift was compared for Po. Measured with Y alone, in other stacks: −0.14 V for 0.1 nm of its oxide, and −0.22 V for 0.7 nm (Zheng et al., IEEE Transactions on Electron Devices, 2022).", "limits": "There is no silicon channel, gate metal or fixed charge, and the layer was put at the interface by hand. The potentials have no explicit long-range electrostatics. PET-MAD's energies favour large dipoles more than r²SCAN's do, so it probably exaggerates differences between layers. The slab's free faces can set its gap. The melt's height is fixed by an assumed volume for each oxide, which the added thickness mostly repeats.", "note": "This is one small glass. Its step scatters from glass to glass by 0.6 to 1.2 V, depending on the layer, so only the mean of many is a prediction. A state's shares are as the DFT code divides it among the atoms, and another division would give other shares.", "zero_of_the_shifts": "The blank only adds HfO₂ to HfO₂, which should shift nothing, yet its vacuum step lies 0.21 ± 0.05 V from that of the stack with no layer, for an unknown cause. So the zero of these shifts is unsure by about that much, and those from the blank were mostly more negative than the measured ones.", "threshold_shift_of_all_cells_V": {"mean": -0.517, "standard_error": 0.073, "cells": 127, "mean_from_the_stack_with_no_layer": -0.297}, "r2SCAN": {"vacuum_step_hafnia_less_silica_eV": -1.51, "slab_gap_eV": 3.072, "highest_filled_state_shares": {"O": 0.95, "Si": 0.0, "Hf": 0.05, "Y": 0.0, "Po": 0.0}, "lowest_empty_state_shares": {"O": 0.46, "Si": 0.02, "Hf": 0.05, "Y": 0.0, "Po": 0.48}, "threshold_shift_V": 0.096, "largest_force_left_eV_per_angstrom": 0.254, "dopants": {"Po": {"effective_coordination_number": 3.63, "oxygen_bond_angstrom": 2.084, "share_of_its_oxygens_on_Si": 0.57, "share_of_its_oxygens_on_Hf": 0.43}, "Y": {"effective_coordination_number": 5.38, "oxygen_bond_angstrom": 2.277, "share_of_its_oxygens_on_Si": 0.73, "share_of_its_oxygens_on_Hf": 0.64}}, "Si_O_Si_bridges": 39, "oxygens_on_one_Si": 18, "O_O_bonds": 0}, "structure_from_the_learned_potentials": {"cell_angstrom": [10.5, 10.5, 28.0], "elements": "O O O O O Si Si Si Si O Si Si O O O O O O O O Si Si O O Si Si O O O O Si O O Si Si O O Si O O Si Si Si Si O Si O O O O O O Si Si O O O Si O O O O O Si O O O O O Si O O Hf O Hf Hf Hf Hf O O O O O O O O O O O Hf O O O O O O O O O O O O O O Hf Hf Hf O O O O O Hf Hf Hf O O O O O Hf Hf Hf Hf Hf Hf O Hf O Hf Hf O O O O O Hf Hf O O Hf O O O O O Y Po Y O O O O O Po", "tags": "01101001111001001110010101100011110000111111101110000111000000000011100122111121112121122122212112121221121221212121121212212222112211112122211211111111111", "positions_angstrom": [[1.5, 6.109, 8.83], [1.558, 5.01, 13.76], [7.821, 7.18, 14.698], [9.453, 1.032, 5.504], [0.046, 6.937, 14.883], [4.208, 8.184, 6.509], [9.647, 2.476, 6.298], [9.074, 5.842, 11.475], [9.278, 7.522, 14.013], [3.999, 9.89, 11.052], [7.182, 4.216, 9.767], [3.072, 6.487, 8.697], [7.533, 4.379, 8.2], [4.426, 5.286, 12.078], [8.498, 3.562, 5.885], [2.8, 2.696, 7.823], [1.993, 1.354, 10.069], [2.1, 2.588, 15.022], [5.114, 7.841, 12.344], [9.347, 2.106, 7.862], [7.524, 4.675, 6.614], [0.289, 4.009, 13.353], [7.769, 8.031, 7.942], [0.955, 3.035, 12.184], [6.704, 9.218, 7.972], [0.293, 7.129, 9.19], [9.175, 7.137, 12.437], [3.265, 4.152, 5.738], [8.193, 6.123, 6.229], [9.105, 8.671, 5.702], [2.097, 2.093, 11.54], [3.429, 3.014, 11.275], [8.977, 0.597, 10.066], [4.818, 3.845, 11.396], [9.963, 10.041, 6.015], [0.976, 9.902, 5.496], [5.645, 8.907, 6.787], [2.952, 1.328, 8.687], [2.122, 0.872, 12.622], [9.6, 4.67, 12.47], [4.844, 8.782, 13.683], [4.002, 6.83, 11.701], [7.834, 1.416, 10.956], [4.779, 1.99, 16.593], [9.901, 6.178, 10.153], [2.338, 2.895, 6.266], [6.38, 0.706, 10.826], [3.788, 6.816, 10.118], [7.642, 5.368, 10.834], [3.351, 7.867, 7.862], [0.69, 3.065, 6.134], [9.98, 10.101, 7.637], [4.397, 5.188, 6.377], [5.188, 10.363, 10.114], [5.896, 9.116, 9.367], [5.663, 2.948, 12.458], [5.934, 4.643, 6.174], [2.359, 10.478, 6.111], [3.961, 5.355, 7.945], [3.424, 9.337, 5.689], [2.252, 0.192, 7.743], [2.692, 1.472, 5.516], [4.458, 0.77, 8.951], [8.807, 7.499, 6.835], [10.143, 7.243, 7.699], [4.354, 6.725, 5.762], [0.821, 8.435, 9.945], [7.855, 2.845, 10.211], [5.564, 4.065, 9.998], [9.003, 0.622, 8.419], [7.481, 0.161, 7.989], [2.598, 7.303, 12.377], [3.862, 4.794, 22.076], [5.012, 3.043, 22.5], [7.796, 8.473, 18.41], [2.596, 1.085, 18.34], [10.375, 10.117, 17.159], [0.205, 3.304, 16.751], [10.262, 3.053, 22.504], [2.034, 7.858, 16.675], [3.965, 6.423, 18.335], [1.522, 3.133, 18.816], [2.57, 3.051, 22.451], [6.764, 8.205, 16.666], [5.333, 4.794, 20.686], [9.587, 5.132, 17.397], [7.191, 6.566, 18.884], [5.332, 8.296, 20.684], [10.259, 10.052, 22.499], [7.535, 9.375, 15.213], [7.817, 10.05, 22.45], [7.859, 8.3, 20.492], [5.333, 1.298, 20.682], [1.312, 9.951, 18.724], [2.568, 10.048, 22.447], [6.611, 10.016, 18.895], [5.009, 2.751, 15.15], [2.612, 1.303, 20.492], [0.94, 1.403, 17.046], [2.61, 8.302, 20.487], [9.0, 2.742, 17.67], [5.01, 10.047, 22.497], [5.007, 6.545, 22.499], [6.585, 4.956, 16.813], [6.16, 6.234, 15.438], [1.198, 10.053, 20.974], [2.338, 0.535, 14.733], [7.861, 4.799, 20.495], [10.258, 6.549, 22.5], [6.027, 9.834, 13.98], [7.816, 6.553, 22.45], [9.112, 10.262, 18.711], [6.451, 3.047, 20.975], [7.685, 1.235, 18.285], [1.201, 3.053, 20.976], [0.917, 9.964, 15.322], [3.324, 9.416, 13.828], [7.862, 1.302, 20.494], [3.804, 9.988, 18.505], [7.82, 3.05, 22.451], [2.889, 4.734, 18.352], [3.86, 8.296, 22.073], [9.11, 8.3, 22.078], [7.798, 4.651, 18.313], [6.447, 6.546, 20.975], [9.114, 4.799, 22.079], [2.566, 6.552, 22.443], [3.866, 1.296, 22.075], [1.373, 6.56, 18.851], [0.354, 6.632, 17.062], [6.449, 10.048, 20.974], [0.082, 8.302, 20.688], [4.74, 7.671, 14.875], [6.75, 3.029, 18.931], [9.596, 8.156, 17.338], [3.929, 5.425, 15.285], [9.114, 1.302, 22.079], [3.003, 8.186, 18.438], [0.084, 1.305, 20.688], [2.611, 4.796, 20.49], [1.196, 6.55, 20.971], [9.169, 9.129, 14.104], [6.197, 1.366, 16.894], [0.082, 4.801, 20.686], [3.951, 2.893, 17.728], [3.614, 0.834, 16.327], [2.047, 9.338, 11.448], [7.034, 2.906, 13.977], [2.44, 7.106, 14.644], [1.613, 4.891, 16.77], [10.118, 3.452, 14.746], [8.151, 1.696, 12.526], [6.68, 4.888, 14.004], [8.505, 0.199, 16.343], [3.391, 3.875, 14.123]]}, "structure_after_r2SCAN": {"cell_angstrom": [10.5, 10.5, 28.0], "elements": "O O O O O Si Si Si Si O Si Si O O O O O O O O Si Si O O Si Si O O O O Si O O Si Si O O Si O O Si Si Si Si O Si O O O O O O Si Si O O O Si O O O O O Si O O O O O Si O O Hf O Hf Hf Hf Hf O O O O O O O O O O O Hf O O O O O O O O O O O O O O Hf Hf Hf O O O O O Hf Hf Hf O O O O O Hf Hf Hf Hf Hf Hf O Hf O Hf Hf O O O O O Hf Hf O O Hf O O O O O Y Po Y O O O O O Po", "tags": "01101001111001001110010101100011110000111111101110000111000000000011100122111121112121122122212112121221121221212121121212212222112211112122211211111111111", "positions_angstrom": [[1.5, 6.109, 8.83], [1.477, 4.854, 13.716], [7.628, 6.993, 14.503], [9.453, 1.032, 5.504], [-0.139, 6.614, 14.773], [4.208, 8.184, 6.509], [9.647, 2.476, 6.298], [9.008, 5.756, 11.396], [9.134, 7.31, 13.928], [4.017, 9.866, 11.048], [7.114, 4.166, 9.742], [3.072, 6.487, 8.697], [7.533, 4.379, 8.2], [4.288, 5.143, 12.058], [8.498, 3.562, 5.885], [2.8, 2.696, 7.823], [1.946, 1.267, 10.033], [2.026, 2.357, 15.045], [5.068, 7.685, 12.277], [9.347, 2.106, 7.862], [7.524, 4.675, 6.614], [0.191, 3.883, 13.272], [7.769, 8.031, 7.942], [0.845, 2.94, 12.079], [6.704, 9.218, 7.972], [0.254, 7.073, 9.188], [9.111, 7.069, 12.327], [3.265, 4.152, 5.738], [8.193, 6.123, 6.229], [9.105, 8.671, 5.702], [2.008, 1.997, 11.502], [3.342, 2.904, 11.266], [8.99, 0.594, 10.065], [4.746, 3.72, 11.376], [9.963, 10.041, 6.015], [0.976, 9.902, 5.496], [5.645, 8.907, 6.787], [2.952, 1.328, 8.687], [2.0, 0.774, 12.589], [9.502, 4.593, 12.43], [4.787, 8.644, 13.583], [3.937, 6.695, 11.662], [7.83, 1.396, 10.948], [4.798, 1.568, 16.402], [9.866, 6.059, 10.087], [2.338, 2.895, 6.266], [6.387, 0.675, 10.81], [3.828, 6.763, 10.084], [7.555, 5.335, 10.789], [3.351, 7.867, 7.862], [0.69, 3.065, 6.134], [9.98, 10.101, 7.637], [4.397, 5.188, 6.377], [5.194, 10.348, 10.101], [5.889, 9.096, 9.357], [5.553, 2.801, 12.433], [5.934, 4.643, 6.174], [2.359, 10.478, 6.111], [3.961, 5.355, 7.945], [3.424, 9.337, 5.689], [2.252, 0.192, 7.743], [2.692, 1.472, 5.516], [4.458, 0.77, 8.951], [8.807, 7.499, 6.835], [10.143, 7.243, 7.699], [4.354, 6.725, 5.762], [0.728, 8.384, 9.963], [7.822, 2.818, 10.194], [5.5, 3.968, 9.982], [9.003, 0.622, 8.419], [7.481, 0.161, 7.989], [2.51, 7.198, 12.248], [3.847, 4.212, 21.871], [4.997, 2.46, 22.296], [7.793, 7.904, 18.25], [2.602, 0.525, 18.115], [10.374, 9.46, 16.983], [0.258, 2.765, 16.582], [10.247, 2.47, 22.3], [1.91, 7.393, 16.64], [3.995, 5.88, 18.125], [1.487, 2.509, 18.527], [2.555, 2.468, 22.246], [6.666, 7.748, 16.565], [5.318, 4.212, 20.482], [9.601, 4.549, 17.281], [7.141, 5.986, 18.684], [5.317, 7.713, 20.479], [10.244, 9.469, 22.295], [7.351, 9.081, 15.15], [7.802, 9.468, 22.245], [7.844, 7.717, 20.288], [5.318, 0.715, 20.477], [1.303, 9.453, 18.537], [2.553, 9.465, 22.242], [6.626, 9.476, 18.696], [4.958, 2.478, 15.049], [2.597, 0.72, 20.287], [0.979, 0.733, 16.627], [2.595, 7.719, 20.283], [9.04, 2.156, 17.468], [4.994, 9.464, 22.292], [4.992, 5.962, 22.294], [6.669, 4.5, 16.509], [6.008, 5.979, 15.38], [1.183, 9.47, 20.769], [2.179, 0.281, 14.674], [7.846, 4.216, 20.29], [10.243, 5.966, 22.296], [5.967, 9.698, 13.854], [7.801, 5.97, 22.245], [9.161, 9.671, 18.554], [6.436, 2.464, 20.77], [7.714, 0.68, 18.083], [1.186, 2.47, 20.771], [1.065, 9.244, 15.041], [3.281, 9.3, 13.658], [7.847, 0.719, 20.289], [3.802, 9.436, 18.24], [7.804, 2.468, 22.247], [2.876, 4.225, 18.186], [3.845, 7.713, 21.868], [9.096, 7.717, 21.873], [7.77, 4.097, 18.089], [6.432, 5.964, 20.771], [9.099, 4.216, 21.874], [2.551, 5.969, 22.238], [3.85, 0.714, 21.871], [1.39, 5.942, 18.672], [0.333, 6.038, 16.871], [6.434, 9.465, 20.77], [0.067, 7.719, 20.483], [4.643, 7.552, 14.789], [6.743, 2.466, 18.698], [9.566, 7.542, 17.23], [3.864, 5.277, 15.238], [9.099, 0.719, 21.874], [3.027, 7.624, 18.28], [0.069, 0.723, 20.483], [2.596, 4.214, 20.285], [1.181, 5.968, 20.767], [9.065, 8.913, 14.135], [6.206, 0.846, 16.618], [0.067, 4.218, 20.481], [3.989, 2.395, 17.604], [3.617, 0.43, 16.106], [2.052, 9.286, 11.347], [6.93, 2.82, 13.947], [2.211, 7.287, 14.486], [1.621, 4.378, 16.611], [10.063, 3.197, 14.619], [8.115, 1.685, 12.522], [6.546, 4.774, 13.843], [8.518, -0.3, 16.301], [3.248, 3.753, 14.138]]}, "run_times": ["melt and quench of 2 cells with the learned potential PET-MAD, 64 runs (155 atoms): 2,011 to 4,575 s each on 4 vCPUs (AMD EPYC, Intel Xeon).", "r²SCAN relaxation, 128 runs (155 atoms): 317 to 1,698 s each on 16 vCPUs (AMD EPYC, Intel Xeon).", "HSE06 single point, 4 runs (155 atoms): 602 to 861 s each on 16 vCPUs (AMD EPYC)."]}